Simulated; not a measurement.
{"formula": "CaPtF5", "space_group": "C2/c", "property": "relaxed structure and formation energy", "method": {"name": "r²SCAN", "program": "our DFT code", "known_error": "On oxides and halides in our tests, it missed measured formation enthalpies by 0.07 eV per atom and volumes by 1% on average. Its competing phases and elements may have used any of our builds. Put on one zero, their energies agreed within 0.13 meV per atom in nine of ten, but about one magnetic run in fifty ended in another state."}, "notes": ["A learned potential took the relaxation's first steps, and DFT finished it. No distortion of lower symmetry was looked for, except any that an order of spins or orbitals brings, so the crystal may be unstable against one.", "The values with spin–orbit coupling rest on a further run, with no atom moved and the spins started along c. All the others leave it out. In our tests on six compounds, our DFT code and VASP differed by 0.01 eV per atom on average in the coupling's effect on the formation energy.", "The hull is built from a list of measured and predicted phases of these elements, in the same method. Most of those were relaxed by a learned potential and then loosely by DFT, which in a few left the potential's cell as it was.", "In our tests the cohesive energies of 22 transition metals missed by 0.4 eV per atom on average, and a compound carries its elements' errors in proportion.", "A label such as F1 counts that element's sites, in the structure's order.", "The formation energy is relative to fcc Ca, fcc Pt and F₂ molecules.", "Our list of phases has no other structure of this formula, so none was compared.", "With spin–orbit coupling a gap in r²SCAN is usually too narrow, so it needn't be nearer the real one than the gap without.", "The magnetic orders were compared without spin–orbit coupling, which is strong on Pt, and can change which is lowest.", "r²SCAN can choose the wrong magnetic order, or give one to a crystal that really has none."], "caution": "Some of these results are doubtful; see the notes after them.", "values": {"formation_energy_eV_per_atom": -2.567, "energy_above_hull_meV_per_atom": 106, "cohesive_energy_eV_per_atom": 4.3, "band_gap_eV": 1.42, "gap_is_direct": false, "least_direct_gap_eV": 1.5, "density_g_per_cm3": 4.92, "volume_Å3_per_atom": 15.93, "magnetic_order": "antiferromagnetic", "kind_of_order_is_decided_in_this_method": true, "net_moment_μB_per_formula_unit": 0.0, "formation_energy_with_spin_orbit_eV_per_atom": -2.578, "band_gap_with_spin_orbit_eV": 1.25, "dimensions_of_bonding": 3, "is_polar": false, "nearest_neighbours_Å": {"Pt–F": 1.96, "Ca–F": 2.2}, "neighbours": {"Ca": "7 F at 2.20 to 2.56 Å [distorted CaF₇ pentagonal bipyramid]", "Pt": "6 F (2 at 1.96, 2 at 1.99 and 2 at 2.20 Å)", "F1": "2 Pt at 2.20 Å and 1 Ca at 2.28 Å", "F2": "1 Pt at 1.99 Å and 2 Ca at 2.35 and 2.56 Å", "F3": "1 Pt at 1.96 Å and 1 Ca at 2.20 Å"}, "shortest_distances_of_other_pairs_Å": {"Ca–Pt": 3.64}, "lowest_mixture_of_other_formulas": [{"formula": "CaPtF6", "space_group": "R-3", "share_of_atoms": 0.857, "formation_energy_eV_per_atom": -2.588, "structure_is_from": "the Materials Project"}, {"formula": "CaF2", "space_group": "Fm-3m", "share_of_atoms": 0.107, "formation_energy_eV_per_atom": -4.245, "structure_is_from": "the Materials Project"}, {"formula": "Pt", "share_of_atoms": 0.036}], "energy_above_that_mixture_meV_per_atom": 106}, "structure": {"cell": {"a": 9.304, "b": 6.436, "c": 8.348, "beta": 116.82}, "sites": [["Ca", "4e", 0, 0.4642, 0.25], ["Pt", "4a", 0, 0, 0], ["F", "4e", 0, 0.1101, 0.25], ["F", "8f", 0.0039, 0.3063, 0.971], ["F", "8f", 0.2362, 0.0074, 0.62]], "relaxed_in": "r²SCAN", "before_relaxation": {"source": "a guess, made by putting other elements into another crystal's structure, and relaxing or resizing it with learned potentials", "space_group": "C2/c", "cell": {"a": 9.257, "b": 6.302, "c": 8.475, "beta": 117.09}, "sites": [["Ca", "4e", 0, 0.454, 0.25], ["Pt", "4a", 0, 0, 0], ["F", "4e", 0, 0.0678, 0.25], ["F", "8f", 0.0107, 0.3109, 0.9785], ["F", "8f", 0.2373, 0.0184, 0.6203]]}}, "notes_on_the_results": {"notes": ["Through its 7 F, Ca shares edges with 2 Ca and 2 Pt, and corners with 4 Pt. Through its 6 F, Pt shares edges with 2 Ca, and corners with 4 Ca and 2 Pt (Pt–F–Pt 143°).", "The band gap is indirect, from the zone-boundary point k = (0.5, 0.5, −0.5) to the zone-boundary point k = (1, 0, −0.5). The least direct gap lies at the zone-boundary point k = (0.5, 0.5, −0.5). Here k is in the reciprocal axes of the conventional cell.", "Without a U, the gap in r²SCAN of a compound with moments on an open d shell can be several times too narrow."]}, "run_times": {"relaxation_and_ground_state": ["The learned potential PET-MAD, first guess at the structure, which DFT may not use (14 atoms): 15 s on 4 vCPUs (AMD EPYC).", "Our DFT code, r²SCAN single point, 9 runs (14 atoms): from 12 s (144 k-points, light settings) to 18 s (48 k-points, spin-polarised) on 4 vCPUs (AMD EPYC), summing to 2.2 min.", "Our DFT code, r²SCAN single point, 12 runs: from 9 s (14 atoms, 144 k-points, spin-polarised, light settings) to 31 s (56 atoms, 40 k-points, spin-polarised, light settings) on 16 vCPUs (AMD EPYC), summing to 3.5 min.", "Our DFT code, r²SCAN relaxation, 7 runs (14 atoms): from 8 s (48 k-points, 7 steps) to 20 s (189 k-points, spin-polarised, 7 steps) on 16 vCPUs (AMD EPYC), summing to 88 s.", "Our DFT code, r²SCAN single point (28 atoms, 72 k-points, spin-polarised, light settings): 42 s on 16 vCPUs (AMD EPYC).", "Our DFT code, r²SCAN single point with band energies, 3 runs (14 atoms, 189 k-points, spin-polarised): from 19 s (bands at 15 k-points) to 27 s (bands at 178 k-points) on 16 vCPUs (AMD EPYC), summing to 72 s.", "Our DFT code, r²SCAN single point with band energies (14 atoms, 32 k-points, bands at 13 k-points, spin-polarised): 20 s on 4 vCPUs (AMD EPYC).", "Our DFT code, r²SCAN+SOC single point with band energies, 2 runs (14 atoms, 32 k-points): 15 s (bands at 13 k-points) and 18 s (with a search for the band edges over many further k-points) on 16 vCPUs (AMD EPYC).", "Together these used 2.2 vCPU-hours."]}}